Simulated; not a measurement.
{"formula": "Ba3Si4", "space_group": "P4_2/mnm", "property": "Bader charges", "method": {"name": "r²SCAN, with Bader's analysis of the density", "program": "our DFT code", "known_error": "In our tests on over 100 crystals, our DFT code's and VASP's mean charges of an element differed by 0.01 e in the median, and by about 0.3 e at most, in perchlorates, where our DFT code's match a calculation with all the electrons."}, "notes": ["Sites are numbered by element in the order of the structure's list, and are given only where an element's atoms differ by 0.05 e or more.", "A Bader charge is not an oxidation state: in a salt it's usually smaller, and in an alloy it also counts how the atoms share the space.", "Our own script averages the atoms' charges, and gives any maximum of the density on a bond between two like atoms of a non-metal or metalloid to those atoms."], "caution": "The crystal's structure or ground state is in some doubt; see the notes after the results.", "structure": {"cell": {"a": 8.585, "c": 11.907}, "sites": [["Ba", "4d", 0, 0.5, 0.25], ["Ba", "4e", 0, 0, 0.1688], ["Ba", "4f", 0.3369, 0.3369, 0], ["Si", "8i", 0.1029, 0.7001, 0], ["Si", "8j", 0.2005, 0.2005, 0.3545]], "relaxed_in": "r²SCAN", "starting_structure": "a calculated one from the Materials Project"}, "values": {"mean_charges_e": {"Ba": 1.23, "Si": -0.92}, "charges_of_unlike_sites_e": {"Ba1": 1.24, "Ba2": 1.19, "Ba3": 1.25, "Si1": -0.74, "Si2": -1.11}, "mean_basin_volumes_Å3": {"Ba": 30.4, "Si": 32.1}}, "ground_state": {"method": "r²SCAN", "program": "our DFT code", "energy_above_hull_meV_per_atom": 0, "magnetic_order": "none"}, "notes_on_the_results": {"notes": ["The remaining notes are on the crystal's structure and ground state.", "In r²SCAN, a gap as narrow as this crystal's is often half the real one, or less."]}, "run_times": {"this_property": ["Our DFT code, r²SCAN single point with Bader charges (28 atoms, 54 k-points): 14 s on 16 vCPUs (AMD EPYC)."]}}